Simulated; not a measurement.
{"formula": "GdVO2(SeO3)2", "space_group": "P2_1/m", "property": "magnetic ordering temperature, exchange couplings and magnons", "method": {"name": "r²SCAN fit to collinear orders' energies, with a classical Monte Carlo", "program": "The DFT code and UppASD 6.0.2", "known_error": "Our tests had too few crystals with such spins to give its error."}, "notes": ["These values belong to the calculated collinear order, which may well not be the real one, and another order would have others.", "The couplings are from the energies of collinear orders, with the relaxed crystal held. 14 runs were made, in cells of up to 96 atoms. The k-meshes have 8 to 18 points.", "The model leaves out anisotropy, which can hold a collinear order against a small gain.", "The Curie–Weiss temperature is much rougher than an ordering temperature, and can have the wrong sign where couplings compete.", "A coupling's neighbours are the number of such pairs that an atom of its first site has, on average.", "With the same couplings, quantum spins S would have mean-field and Curie–Weiss temperatures (S + 1)/S times as large as these classical ones.", "The model leaves out the spins' dipolar energy, which matters where they order at a few kelvin.", "An element's sites are numbered as they come in the structure.", "The remaining notes are on the crystal's structure and ground state.", "The gap in r²SCAN is typically 20 to 30% too narrow, by our tests.", "r²SCAN can choose the wrong magnetic order, or give one to a crystal that really has none."], "caution": "Some of these results are doubtful; see the notes after them.", "values": {"curie_temperature_K": null, "mean_field_temperature_K": null, "curie_weiss_temperature_K": 0.57, "model_keeps_the_order": false, "magnon_bandwidth_meV": null, "mean_spins_with_what_they_induce_μB": {"Gd1": 7.0, "Gd2": 7.0}, "chief_couplings": [{"pair": "Gd1–Gd1", "distance_Å": 4.06, "neighbours": 2, "J_meV": -0.03}, {"pair": "Gd1–Gd1", "distance_Å": 6.74, "neighbours": 2, "J_meV": 0.0}, {"pair": "Gd1–Gd2", "distance_Å": 4.08, "neighbours": 1, "J_meV": 0.02}, {"pair": "Gd1–Gd2", "distance_Å": 4.11, "neighbours": 2, "J_meV": 0.11}, {"pair": "Gd1–Gd2", "distance_Å": 4.67, "neighbours": 1, "J_meV": 0.0}, {"pair": "Gd1–Gd2", "distance_Å": 5.99, "neighbours": 2, "J_meV": -0.03}, {"pair": "Gd2–Gd2", "distance_Å": 5.42, "neighbours": 2, "J_meV": -0.01}, {"pair": "Gd2–Gd2", "distance_Å": 10.57, "neighbours": 2, "J_meV": 0.0}]}, "structure": {"cell": {"a": 6.742, "b": 6.965, "c": 13.589, "beta": 90.87}, "sites": [["Gd", "2e", 0.0782, 0.25, 0.0671], ["Gd", "2e", 0.6291, 0.25, 0.8624], ["V", "4f", 0.3785, 0.0089, 0.6182], ["Se", "2e", 0.0347, 0.25, 0.3485], ["Se", "2e", 0.1108, 0.25, 0.8393], ["Se", "2e", 0.55, 0.25, 0.1338], ["Se", "2e", 0.795, 0.25, 0.5929], ["O", "2e", 0.3087, 0.25, 0.5776], ["O", "2e", 0.3078, 0.25, 0.9178], ["O", "2e", 0.5761, 0.25, 0.3853], ["O", "2e", 0.7118, 0.25, 0.0384], ["O", "2e", 0.7955, 0.25, 0.7159], ["O", "2e", 0.9835, 0.25, 0.2281], ["O", "4f", 0.0245, 0.577, 0.1003], ["O", "4f", 0.0988, 0.5543, 0.6106], ["O", "4f", 0.3587, 0.5552, 0.4338], ["O", "4f", 0.3825, 0.0743, 0.1029], ["O", "4f", 0.4202, 0.0576, 0.733]], "relaxed_in": "r²SCAN", "starting_structure": "a measured one from the Crystallography Open Database"}, "ground_state": {"method": "r²SCAN", "program": "dft", "energy_above_hull_meV_per_atom": 0, "magnetic_order": "ferromagnetic", "kind_of_order_is_decided_in_this_method": false}, "notes_on_the_results": {"notes": ["They are fitted to E = −Σ J e·e over pairs of unit vectors, so a positive J favours parallel spins. There are 8 couplings, out to 10.6 Å, which take in those of longer bonds. The fit has no separate term for 6 bonds within that reach, the shortest at 6.74 Å, so their couplings are either missing or taken in by others. The fit misses the energies by 0.00 meV per spin, where those energies span 0.29 meV per spin. One of the orders lies 0.06 meV per spin below the calculated order.", "All of one atom's couplings add up to: Gd1 +0.13, Gd2 +0.16 meV.", "Cooled in UppASD, the model ends in a spiral or canted state, 0.06 meV per spin below this order. That gain is 45.8% of the cooled state's energy. In that state the Gd1–Gd1 pairs at 4.06 Å that are parallel in this order have a mean cosine of −0.64, and the Gd1–Gd2 pairs at 5.99 Å that are parallel in this order have a mean cosine of −0.99.", "In a classical Monte Carlo (UppASD) the cooled state orders at 0.41 K, against 1.1 K in mean field. Since that state isn't the collinear order that was calculated, neither of its temperatures is given as a value. In one direction its order has next to no stiffness, since its layers or chains are hardly coupled or since couplings cancel, and a lone layer or chain of such spins never quite orders. So the Monte Carlo's figure is only an estimate: the temperature at which the order spreads across the finite sample that was simulated, or across one of its layers. Whether and where the real crystal orders would depend on its anisotropy and on quantum fluctuations, which are left out.", "The remaining notes are on the crystal's structure and ground state.", "The magnetic order is undecided, since the lowest states are too close to rank with confidence."]}, "run_times": {"this_property": ["r²SCAN single point, 14 runs (spin-polarised): from 20 s (48 atoms, 18 k-points) to 2.1 min (96 atoms, 12 k-points) on 16 vCPUs, summing to 12 min.", "UppASD, classical Heisenberg Monte Carlo temperature scan with the model's ground state (4 spins and 20 couplings per cell, supercells of some thousands of spins): 86 s on 16 vCPUs (AMD EPYC).", "Together these used 3.7 vCPU-hours."]}}